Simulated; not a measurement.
{"material": "WTeS on PtSeS", "family": "stacked monolayers of transition-metal dichalcogenides", "design": {"first": "PtSeS", "second": "WTeS"}, "what": "The band offsets of one monolayer on another. The barrier for an electron is the second sheet's conduction edge less the first's, and for a hole the first's valence edge less the second's. Where a sheet's two faces are of different elements, the one named last faces the other sheet. A polar sheet's free structure may be given either way up. No sheet's stability was tested. Structures are Cartesian, in Å.", "method": "Each free sheet is relaxed in r²SCAN+rVV10 within its structure type, after a rough relaxation in PBEsol. Its band edges against the vacuum are HSE06's, with r²SCAN's shift by spin–orbit coupling. A slightly strained common cell, relaxed in r²SCAN+rVV10, adds the dipole that joining makes. It stands for a twisted or incommensurate stack, on which the spacing and binding depend. The sheets' mixing of states and screening of each other are left out, as are excitons, and an alloy is one ordered cell. All is in VASP, without spin polarisation.", "check_against_measurements": {"summary": "Five measured barriers for electrons, all between dichalcogenides of Mo, W or Pt, were missed by 0.07 eV on average, and the difference between two that share a sheet by 0.13 eV, against 0.29 for predicting no change. Three are differences of excitons' energies that neglect their binding, so are probably too small (Baranowski 2017, Catanzaro 2023, Zhao 2024), one is converted from a valence offset (Li 2021, with Goryca 2019's gaps), and the only one from tunnelling spectra was missed by 0.26 eV (Zhang 2025). No polar sheet, no sheet of Zr, Hf or Pd, and no gap or binding energy was checked.", "properties": {"barrier for electrons": {"bar": "missed, with only five measured junctions and four independent changes, where it asks for six of each (their error in a change was 0.13 eV, against 0.29 for predicting none)", "least_change_taken_as_resolved": "0.3 eV"}}, "failed": {"barrier for holes": "an error in a change of 1.12 eV, against a bar of 0.35 and 1.07 for predicting no change, mostly through three doubtful measurements among nine"}}, "caution": "Some of these results are doubtful; see the notes after them.", "first": {"name": "PtSeS", "formula": "PtSeS", "structure_type": "octahedra, like CdI₂", "edges_against_the_facing_vacuum_eV": {"r2SCAN": {"valence": -6.623, "conduction": -4.838}, "HSE06": {"valence": -6.923, "conduction": -4.655}, "HSE06_with_spin_orbit_shift": {"valence": -6.786, "conduction": -4.675}}, "edges_in_this_cell's_zone": ["Γ", "0.45 Å⁻¹ from Γ"], "gap_eV": 2.111, "least_direct_gap_eV": 2.29, "vacuum_rise_from_far_to_facing_side_eV": 0.744, "before_relaxing": {"symbols": ["S", "Pt", "Se"], "cell": [[3.4463, 0.0, 0.0], [-1.72315, 2.984583, 0.0], [0.0, 0.0, 16.970596]], "positions": [[-0.0, 1.989722, 7.0], [0.0, 0.0, 8.359818], [1.72315, 0.994861, 9.970596]]}, "relaxed": {"symbols": ["S", "Pt", "Se"], "cell": [[3.606292, 0.0, 0.0], [-1.803146, 3.12314, 0.0], [0.0, 0.0, 16.576884]], "positions": [[-0.0, 2.082093, 7.0], [-0.0, 0.0, 8.224162], [1.803146, 1.041047, 9.576884]]}}, "second": {"name": "WTeS", "formula": "WTeS", "structure_type": "trigonal prisms, like MoS₂", "edges_against_the_facing_vacuum_eV": {"r2SCAN": {"valence": -5.868, "conduction": -4.512}, "HSE06": {"valence": -6.12, "conduction": -4.383}, "HSE06_with_spin_orbit_shift": {"valence": -6.078, "conduction": -4.428}}, "edges_in_this_cell's_zone": ["0.06 Å⁻¹ from Γ", "K"], "gap_eV": 1.649, "least_direct_gap_eV": 1.746, "vacuum_rise_from_far_to_facing_side_eV": 1.481, "before_relaxing": {"symbols": ["S", "W", "Te"], "cell": [[3.1702, 0.0, 0.0], [-1.5851, 2.745474, 0.0], [0.0, 0.0, 17.635568]], "positions": [[0.0, 1.830316, 7.0], [0.0, 0.0, 8.583144], [0.0, 1.830316, 10.635568]]}, "relaxed": {"symbols": ["S", "W", "Te"], "cell": [[3.349885, 0.0, 0.0], [-1.674943, 2.901086, 0.0], [0.0, 0.0, 17.371237]], "positions": [[-0.0, 1.934057, 7.0], [-0.0, 0.0, 8.476005], [-0.0, 1.934057, 10.371237]]}}, "alignment": "type II, with electrons in PtSeS and holes in WTeS, 1.44 eV apart", "barriers_from_first_into_second_eV": {"electron": 0.214, "hole": -0.675}, "stack": {"principal_strains": [[-0.0164, -0.0164], [0.0173, 0.0173]], "spacing_A": 3.305, "rigid_binding_meV_per_A2": 16.19, "rise_of_second_sheet_by_the_dipole_eV": -0.033, "before_relaxing": {"symbols": ["S", "Pt", "Se", "S", "Pt", "Se", "S", "Pt", "Se", "S", "Pt", "Se", "S", "Pt", "Se", "S", "Pt", "Se", "S", "Pt", "Se", "S", "Pt", "Se", "S", "Pt", "Se", "S", "Pt", "Se", "S", "Pt", "Se", "S", "Pt", "Se", "S", "W", "Te", "S", "W", "Te", "S", "W", "Te", "S", "W", "Te", "S", "W", "Te", "S", "W", "Te", "S", "W", "Te", "S", "W", "Te", "S", "W", "Te", "S", "W", "Te", "S", "W", "Te", "S", "W", "Te", "S", "W", "Te"], "cell": [[12.287118, 0.0, 0.0], [-6.143558, 10.640958, 0.0], [0.0, 0.0, 23.350121]], "positions": [[-1.023926, 8.867465, 9.576884], [-3.071779, 8.867465, 8.352722], [-2.047852, 7.093972, 7.0], [-1.023926, 5.320479, 9.576884], [-3.071779, 5.320479, 8.352722], [-2.047852, 3.546986, 7.0], [2.047853, 7.093972, 9.576884], [1e-06, 7.093972, 8.352722], [1.023927, 5.320479, 7.0], [5.119633, 8.867465, 9.576884], [3.07178, 8.867465, 8.352722], [4.095707, 7.093972, 7.0], [2.047853, 3.546986, 9.576884], [0.0, 3.546986, 8.352722], [1.023927, 1.773493, 7.0], [5.119633, 5.320479, 9.576884], [3.07178, 5.320479, 8.352722], [4.095707, 3.546986, 7.0], [-4.095706, 7.093972, 9.576884], [6.14356, 7.093972, 8.352722], [7.167486, 5.320479, 7.0], [2.047853, 0.0, 9.576884], [0.0, 0.0, 8.352722], [-5.119631, 8.867465, 7.0], [5.119632, 1.773493, 9.576884], [3.07178, 1.773493, 8.352722], [4.095706, 0.0, 7.0], [8.191412, 3.546986, 9.576884], [6.143559, 3.546986, 8.352722], [7.167486, 1.773493, 7.0], [8.191412, 0.0, 9.576884], [6.143559, 0.0, 8.352722], [1.023928, 8.867465, 7.0], [-1.023927, 1.773493, 9.576884], [9.215339, 1.773493, 8.352722], [10.239265, 0.0, 7.0], [8.816466, 1.261381, 12.978884], [10.234211, 2.625606, 14.454889], [8.816466, 1.261381, 16.350121], [6.453559, 3.716987, 12.978884], [7.871304, 5.081211, 14.454889], [6.453559, 3.716987, 16.350121], [5.508396, 0.442846, 12.978884], [6.926141, 1.80707, 14.454889], [5.508396, 0.442846, 16.350121], [4.090652, 6.172592, 12.978884], [5.508397, 7.536817, 14.454889], [4.090652, 6.172592, 16.350121], [3.145489, 2.898451, 12.978884], [4.563234, 4.262676, 14.454889], [3.145489, 2.898451, 16.350121], [-3.943232, 10.265268, 12.978884], [3.61807, 0.988535, 14.454889], [-3.943232, 10.265268, 16.350121], [1.727745, 8.628198, 12.978884], [3.14549, 9.992423, 14.454889], [1.727745, 8.628198, 16.350121], [0.782582, 5.354057, 12.978884], [2.200326, 6.718282, 14.454889], [0.782582, 5.354057, 16.350121], [-0.162581, 2.079916, 12.978884], [1.255163, 3.444141, 14.454889], [-0.162581, 2.079916, 16.350121], [5.035815, 9.446733, 12.978884], [0.31, 0.17, 14.454889], [5.035815, 9.446733, 16.350121], [-1.580325, 7.809663, 12.978884], [-0.162581, 9.173888, 14.454889], [-1.580325, 7.809663, 16.350121], [9.76163, 4.535522, 12.978884], [-1.107744, 5.899747, 14.454889], [9.76163, 4.535522, 16.350121], [7.398723, 6.991127, 12.978884], [-3.470651, 8.355352, 14.454889], [7.398723, 6.991127, 16.350121]]}, "relaxed": {"symbols": ["S", "Pt", "Se", "S", "Pt", "Se", "S", "Pt", "Se", "S", "Pt", "Se", "S", "Pt", "Se", "S", "Pt", "Se", "S", "Pt", "Se", "S", "Pt", "Se", "S", "Pt", "Se", "S", "Pt", "Se", "S", "Pt", "Se", "S", "Pt", "Se", "S", "W", "Te", "S", "W", "Te", "S", "W", "Te", "S", "W", "Te", "S", "W", "Te", "S", "W", "Te", "S", "W", "Te", "S", "W", "Te", "S", "W", "Te", "S", "W", "Te", "S", "W", "Te", "S", "W", "Te", "S", "W", "Te"], "cell": [[12.287118, 0.0, 0.0], [-6.143558, 10.640958, 0.0], [0.0, 0.0, 23.275471]], "positions": [[-1.02032, 8.872955, 9.643868], [-3.070584, 8.867899, 8.390859], [-2.047199, 7.093505, 7.002803], [-1.024605, 5.32185, 9.647629], [-3.07063, 5.319899, 8.393741], [-2.048703, 3.545852, 7.001591], [2.049015, 7.091008, 9.647977], [0.000508, 7.093915, 8.394709], [1.024013, 5.320545, 7.003699], [5.120988, 8.861074, 9.63557], [3.07079, 8.866331, 8.39266], [4.096026, 7.093257, 7.00267], [2.04328, 3.54933, 9.644961], [-0.000603, 3.547479, 8.393283], [1.023423, 1.774163, 7.002367], [5.122755, 5.316676, 9.64524], [3.071819, 5.320692, 8.395399], [4.09701, 3.548069, 7.001386], [8.19839, 7.094349, 9.638402], [6.144482, 7.092583, 8.391011], [7.16879, 5.318837, 7.000793], [2.046033, 0.004988, 9.63327], [-0.000974, -0.000158, 8.390603], [-5.119158, 8.867006, 7.002055], [5.119714, 1.777364, 9.645691], [3.071746, 1.775241, 8.391432], [4.096341, 0.001883, 7.001488], [8.191688, 3.546206, 9.647344], [6.143877, 3.546995, 8.392433], [7.166754, 1.773942, 7.0], [8.189465, -0.002258, 9.64578], [6.143363, 0.000515, 8.393746], [1.023162, 8.867996, 7.002679], [11.255378, 1.771037, 9.640098], [9.214258, 1.773077, 8.391961], [10.23729, -0.000415, 7.001574], [8.819399, 1.264732, 12.945296], [10.235068, 2.626181, 14.40215], [8.816096, 1.261773, 16.273368], [6.451554, 3.716799, 12.942381], [7.870779, 5.079699, 14.401704], [6.453688, 3.716984, 16.272857], [5.51024, 0.437811, 12.944472], [6.925783, 1.806925, 14.40081], [5.508337, 0.443312, 16.273494], [4.086057, 6.176429, 12.945807], [5.50619, 7.537362, 14.404904], [4.090736, 6.172662, 16.273727], [3.150212, 2.896747, 12.946579], [4.563963, 4.263735, 14.401825], [3.146008, 2.898521, 16.273628], [-3.94176, 10.260825, 12.960552], [3.620879, 0.988766, 14.403197], [-3.943051, 10.265418, 16.275461], [1.726494, 8.630503, 12.945838], [3.143575, 9.994798, 14.404202], [1.727372, 8.628434, 16.273555], [0.783963, 5.354126, 12.942001], [2.199033, 6.719008, 14.402921], [0.782709, 5.354182, 16.273633], [-0.155768, 2.082773, 12.951529], [1.257957, 3.44576, 14.403173], [-0.16233, 2.079881, 16.274407], [5.033688, 9.452068, 12.957842], [0.309643, 0.17112, 14.405655], [5.035727, 9.446935, 16.275471], [-1.582274, 7.802988, 12.947039], [-0.164, 9.173003, 14.402624], [-1.580547, 7.8095, 16.274212], [-2.525439, 4.535291, 12.943605], [-1.107503, 5.897977, 14.403094], [-2.52575, 4.535147, 16.273236], [7.392016, 6.990823, 12.953438], [-3.47052, 8.352301, 14.405184], [7.398794, 6.990611, 16.274821]]}}, "notes_on_the_results": {"warnings": ["One barrier is too near zero for this method to settle the type of alignment."]}, "run_times": ["r²SCAN+rVV10 relaxation of a free sheet in VASP, on 9×9 k-points (3 atoms): 334 s on 16 vCPUs (Intel Xeon).", "r²SCAN and HSE06 bands of a free sheet in VASP, on 18×18 k-points, 2 runs (3 atoms): 274 to 421 s each on 16 vCPUs (AMD EPYC).", "r²SCAN bands of a free sheet with spin–orbit coupling in VASP, on 36×36 k-points, 2 runs (3 atoms): 374 to 406 s each on 16 vCPUs (Intel Xeon).", "r²SCAN+rVV10 relaxation of a free sheet in VASP, on 10×10 k-points (3 atoms): 247 s on 16 vCPUs (Intel Xeon).", "r²SCAN+rVV10 search for the stack's spacing in VASP, on 2×2 k-points (75 atoms): 844 s on 60 vCPUs (Intel Xeon).", "r²SCAN+rVV10 relaxation of the stack in VASP, on 2×2 k-points (75 atoms): 812 s on 60 vCPUs (Intel Xeon).", "r²SCAN+rVV10 energy and dipole of the stack in VASP, on 2×2 k-points (75 atoms): 651 s on 60 vCPUs (AMD EPYC).", "r²SCAN+rVV10 energy and dipole of the stack's lower sheet in VASP, on 2×2 k-points (36 atoms): 492 s on 60 vCPUs (AMD EPYC).", "r²SCAN+rVV10 energy and dipole of the stack's upper sheet in VASP, on 2×2 k-points (39 atoms): 213 s on 60 vCPUs (Intel Xeon)."]}